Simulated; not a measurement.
{"formula": "Rh7B3", "space_group": "P6_3mc", "property": "orbital make-up of the electronic states", "method": {"name": "r²SCAN, with Löwdin's projections of the states", "program": "our DFT code", "known_error": "In our tests on 61 crystals, our DFT code and VASP agreed within 0.05 eV on a centre and 1 point on a share nine times in ten, but another choice of orbitals often changes a share by 10 to 60% of itself, and typically moves a centre by 0.1 eV, or by 0.3 for an early metal's d and 0.7 for a metal's p."}, "notes": ["Our DFT code projects the states on free atoms' orbitals, made orthogonal by Löwdin's method, and our own script averages over energy, so counts and shares are approximate.", "A shell's centre is the mean energy of the middle 80% of its filled states, over all its element's atoms, and its marks are the means around their 10% and 90% points. Its count includes its share of the bonds, so a formally empty shell has one too.", "Energies are from the Fermi level, and states are counted down to −12 eV, or −17 for B 2p. A shell may have gaps between its marks, so its centre is a mean and needn't be a level. Weight in a distant band can pull a mark far out, and the centre too.", "Densities of states are of both spins, and are converged to about 5%, except beside narrow peaks and in dips. Those at the Fermi level are averaged over about 0.1 eV, so beside a steep edge they take in its tail.", "The rest of the states lies in shells that aren't named, such as most elements' outer s, or in no orbital, as between the atoms. Most metals' empty p shells aren't projected on, so their neighbours' counts and shares take in part of that weight."], "structure": {"cell": {"a": 7.451, "c": 4.821}, "sites": [["Rh", "2b", "1/3", "2/3", 0], ["Rh", "6c", 0.1228, 0.8772, 0.1496], ["Rh", "6c", 0.4561, 0.5439, 0.5076], ["B", "6c", 0.189, 0.811, 0.7567]], "relaxed_in": "r²SCAN", "starting_structure": "a calculated one from the Materials Project"}, "values": {"filled_shells": {"Rh 4d": {"electrons_per_atom": 8.2, "centre_eV": -3.04, "lower_mark_eV": -5.9, "upper_mark_eV": -0.6}, "B 2p": {"electrons_per_atom": 2.3, "centre_eV": -4.84, "lower_mark_eV": -6.6, "upper_mark_eV": -2.2}}, "states_at_the_fermi_level_per_eV_per_atom": 0.96, "mean_states_per_eV_per_atom_in_ranges_from_the_fermi_level": {"−1.5 to 0 eV": 1.03, "−0.3 to 0 eV": 1.17, "0 to 0.3 eV": 0.95, "0 to 1.5 eV": 0.52}, "shares_at_the_fermi_level_percent": {"Rh 4d": 93, "B 2p": 3, "the rest": 4}, "states_at_the_fermi_level_per_eV_per_atom_of_its_element": {"Rh 4d": 1.28, "B 2p": 0.099}}, "ground_state": {"method": "r²SCAN", "program": "our DFT code", "energy_above_hull_meV_per_atom": 19, "magnetic_order": "none"}, "notes_on_the_results": {"notes": ["Within 1.5 eV of the Fermi level the density of states, per eV and atom and averaged over about 0.1 eV, is highest (1.27) at −0.25 eV. Within 1.5 eV of the Fermi level it is lowest (0.28) at +1.30 eV."]}, "run_times": {"this_property": ["Our DFT code, r²SCAN single point with density of states (20 atoms, 288 k-points, 1,400-point k-mesh for the density of states): 48 s on 16 vCPUs (AMD EPYC)."]}}